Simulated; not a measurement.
{"formula": "IrSe2F", "space_group": "R3m", "property": "phonon spectrum", "method": {"name": "harmonic phonons by finite displacements in r²SCAN+rVV10", "program": "The DFT code for the forces and phonopy 4.13 for the interpolation, with our own scripts for the force constants and sums", "known_error": "In our tests of r²SCAN on insulators without moments, the highest optical frequency at Γ, without any longitudinal shift, was typically 1.3% from the measured one (91 crystals) and the entropy at 298 K 1.2% (62), with nine in ten within about 6 and 4%, but one soft polar mode was 30% too low."}, "notes": ["The force constants are from frozen waves at 8 distinct wavevectors, on a superlattice that is at least 15 Å across.", "The LO–TO splitting is from Born charges and ε∞ found by perturbation theory with r²SCAN.", "The optical frequencies at Γ are without the shift of the longitudinal modes.", "The sums over the modes are given whether or not the crystal survives to each temperature, and leave out anharmonicity and thermal expansion.", "An instability between the calculated wavevectors could be missed, as could a weak one to a uniform strain.", "The Debye temperature is that of a Debye spectrum with the same mean frequency, and can lie far from the usual one, which rests on the sound waves.", "Wavevectors q are in the reciprocal axes of the conventional cell.", "The values leave out spin–orbit coupling.", "The remaining notes are on the crystal's structure and ground state.", "In our tests on compounds of Rh, Ir, Pd, Pt or Au with oxygen or a halogen, the gap in r²SCAN+rVV10 was typically 30 to 50% narrower than HSE06's, which may itself be too wide.", "With spin–orbit coupling a gap in r²SCAN+rVV10 is usually too narrow, so it needn't be nearer the real one than the gap without."], "caution": "Some of these results are doubtful; see the notes after them.", "values": {"has_imaginary_modes": false, "highest_frequency_cm-1": 605, "optical_frequencies_at_gamma_cm-1": [119, 119, 186, 186, 212, 238, 277, 277, 556], "highest_longitudinal_frequency_at_gamma_cm-1": 605, "frequencies_at_zone_boundary_cm-1": {"q = (0, 0, 3/2)": [20, 20, 37, 119, 119, 186, 186, 206, 242, 277, 277, 605], "q = (0, 1/2, 1)": [58, 109, 112, 143, 172, 176, 193, 204, 217, 266, 283, 537], "q = (1/2, 0, 1/2)": [73, 105, 114, 143, 170, 175, 192, 200, 218, 266, 284, 538]}, "dispersion_cm-1": {"(ζ, 0, 0)": {"ζ = 0": [0, 0, 0, 119, 128, 186, 190, 212, 238, 277, 287, 556], "ζ = 3/8*": [66, 94, 114, 130, 162, 179, 192, 205, 217, 267, 288, 541], "ζ = 3/4": [41, 67, 106, 115, 131, 185, 199, 207, 221, 270, 292, 550], "ζ = 9/8*": [23, 33, 58, 117, 125, 187, 192, 207, 232, 275, 286, 570], "ζ = 3/2": [58, 109, 112, 143, 172, 176, 193, 204, 217, 266, 283, 537]}, "(ζ, ζ, 0)": {"ζ = 0": [0, 0, 0, 119, 128, 186, 190, 212, 238, 277, 287, 556], "ζ = 1/6*": [46, 79, 113, 117, 137, 188, 196, 209, 215, 269, 290, 545], "ζ = 1/4": [62, 109, 122, 137, 170, 182, 187, 201, 206, 268, 283, 537], "ζ = 1/3*": [60, 110, 143, 158, 160, 170, 186, 200, 203, 269, 279, 534], "ζ = 1/2": [58, 109, 112, 143, 172, 176, 193, 204, 217, 266, 283, 537]}, "(0, 0, ζ)": {"ζ = 0": [0, 0, 0, 119, 119, 186, 186, 213, 239, 277, 277, 605], "ζ = 3/8*": [6, 6, 14, 119, 119, 186, 186, 211, 240, 277, 277, 605], "ζ = 3/4*": [12, 12, 27, 119, 119, 186, 186, 209, 241, 277, 277, 605], "ζ = 9/8*": [18, 18, 35, 119, 119, 186, 186, 207, 242, 277, 277, 605], "ζ = 3/2": [20, 20, 37, 119, 119, 186, 186, 206, 242, 277, 277, 605]}}, "density_of_states": {"bin_width_cm-1": 40, "percent_of_modes": [3, 9, 14, 11, 22, 15, 9, 8, 0, 0, 0, 0, 0, 8, 1, 0]}, "mean_frequency_cm-1": 202, "mean_frequency_by_element_cm-1": {"Ir": 155, "Se": 209, "F": 235}, "debye_temperature_of_the_mean_frequency_K": 387, "widest_gap_cm-1": 242, "branch_groups": [{"branches": 9, "range_cm-1": [0, 243], "kinetic_energy_percent": {"Se": 47, "Ir": 30, "F": 24}}, {"branches": 2, "range_cm-1": [266, 292], "kinetic_energy_percent": {"Se": 79, "Ir": 17}}, {"branches": 1, "range_cm-1": [534, 605], "kinetic_energy_percent": {"F": 79, "Se": 21}}], "zero_point_energy_meV_per_atom": 37.5, "vibrational_free_energy_meV_per_atom": {"50 K": 37, "100 K": 33, "200 K": 16, "298 K": -12, "600 K": -139, "1000 K": -367}, "vibrational_entropy_J_per_K_mol_atoms": {"50 K": 3.6, "100 K": 10.6, "200 K": 22.8, "298 K": 31.5, "600 K": 48.0, "1000 K": 60.5}, "isochoric_heat_capacity_J_per_K_mol_atoms": {"50 K": 6.3, "100 K": 14.2, "200 K": 20.6, "298 K": 22.6, "600 K": 24.3, "1000 K": 24.7}, "isochoric_specific_heat_at_298_K_J_per_g_K": 0.245, "mean_on_site_force_constant_N_per_m": {"Ir": 332, "Se": 242, "F": 102}, "rms_displacement_along_one_axis_at_298_K_Å": null, "rms_displacement_along_one_axis_at_0_K_Å": {"Ir": 0.03, "Se": 0.038, "F": 0.082}, "rms_displacement_by_axis_at_298_K_Å": null}, "structure": {"cell": {"a": 3.783, "c": 19.683}, "sites": [["Ir", "3a", 0, 0, 0], ["Se", "3a", 0, 0, 0.2649], ["Se", "3a", 0, 0, 0.7167], ["F", "3a", 0, 0, 0.8079]], "relaxed_in": "r²SCAN+rVV10", "starting_structure": "a calculated one from the Alexandria database"}, "ground_state": {"method": "r²SCAN+rVV10", "program": "dft", "energy_above_hull_meV_per_atom": 142, "magnetic_order": "none"}, "notes_on_the_results": {"notes": ["The zone's boundary is listed only where a wave doubles the cell. The softest mode there has 54% of its kinetic energy on Ir and 43% on Se, and moves the atoms mostly perpendicular to c.", "In the interpolation, a few waves near zero frequency give 31% of the atoms' mass-weighted mean square displacement when warm. So the displacements at 298 K are unsettled and may be far off, and those at 0 K and the sums at 50 to 200 K are less sure than the rest.", "The dispersion's lines are in the reciprocal axes of the conventional cell, and run from Γ up to the wave that doubles the primitive cell. A point with * is interpolated, which is least sure for the lowest branches, and can make a real mode imaginary. At ζ = 0 the longitudinal modes have their shift for that direction. Here the interpolation may well make the lowest modes too soft."]}, "run_times": {"this_property": ["r²SCAN+rVV10 single point, 29 runs: from 11 s (4 atoms, 256 k-points) to 50 s (8 atoms, 128 k-points) on 4 vCPUs (Intel Xeon), summing to 17 min.", "r²SCAN+rVV10 single point, 28 runs (16 atoms, 64 k-points): 14 to 27 s each on 16 vCPUs (Intel Xeon), summing to 9.1 min.", "r²SCAN DFPT permittivity and Born charges with their ground state (4 atoms, 196 k-points, 784-point k-mesh for the density and further k-points of its own for the field's response): 69 s on 4 vCPUs (Intel Xeon).", "phonopy, phonon spectrum and thermal properties from given force constants (4 atoms): 2 s on 4 vCPUs (AMD EPYC).", "phonopy, phonon density of states from given force constants (4 atoms): 2 s on 4 vCPUs (AMD EPYC).", "phonopy, phonon dispersion from given force constants (4 atoms): 2 s on 4 vCPUs (AMD EPYC).", "Together these used 3.6 vCPU-hours."]}}